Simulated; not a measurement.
{"formula": "Fr3KF4", "space_group": "Cmmm", "property": "spin–orbit splittings at the band edges", "method": {"name": "r²SCAN with spin–orbit coupling", "program": "dft", "known_error": "In our tests on 11 semiconductors with no atom heavier than tellurium, r²SCAN's split-off energies were typically 5% under the measured ones (in Carrier and Wei, arXiv:cond-mat/0403409), while its gaps are usually too narrow, and its spin splittings have had only one test against measurement (Sakano et al., arXiv:1205.3005)."}, "notes": ["The bands, and so the gap, were made self-consistent with spin–orbit coupling, with no atom moved.", "The crystal has an inversion, which with time reversal keeps every level twofold, so no band's spins are split.", "Coordinates of k are in the reciprocal axes of the conventional cell.", "The remaining notes are on the crystal's structure and ground state.", "Nearly all the compounds of Fr from which the hull is built are copies of like elements' compounds, so a missing competing phase is likelier than usual.", "The gap of a halide in r²SCAN is typically 25 to 35% too narrow, by our tests.", "With spin–orbit coupling a gap in r²SCAN is usually too narrow, so it needn't be nearer the real one than the gap without."], "values": {"r²SCAN_gap_without_the_coupling_eV": 5.12, "r²SCAN_gap_with_the_coupling_eV": 4.89, "valence_top_at": "zone-boundary point k = (0, 1, 0.5)", "conduction_bottom_at": "Γ", "valence_spin_splitting_meV": 0, "valence_spin_splitting_coefficient_α_eV_Å": 0, "conduction_spin_splitting_meV": 0, "conduction_spin_splitting_coefficient_α_eV_Å": 0}, "structure": {"cell": {"a": 8.47, "b": 11.947, "c": 4.231}, "sites": [["Fr", "2a", 0, 0, 0], ["Fr", "4f", 0.25, 0.25, 0.5], ["K", "2b", 0.5, 0, 0], ["F", "4h", 0.2705, 0, 0.5], ["F", "4i", 0, 0.2665, 0]], "relaxed_in": "r²SCAN", "starting_structure": "a guess, made by putting other elements into another crystal's structure, with its cell estimated from like compounds, by learned potentials and a fit to DFT's volumes"}, "ground_state": {"method": "r²SCAN", "program": "dft", "energy_above_hull_meV_per_atom": 36, "magnetic_order": "none"}, "notes_on_the_results": {"notes": ["Without the coupling, the valence edge at the zone-boundary point k = (0, 0, 0.5) has three levels within 227 meV. With it, the second pair of levels there lies 318 meV lower than the first, and the third 450 meV lower. The closest fit to one threefold level has a split-off energy of 255 meV. That doesn't count as a value, since the fit misses one of the levels by 114 meV.", "Without the coupling, the conduction edge isn't a threefold level that lies clear of the other bands, so it gets no split-off energy."]}, "run_times": {"this_property": ["r²SCAN+SOC single point with band energies (8 atoms, 54 k-points, with a search for the band edges over many further k-points): 2.0 min on 16 vCPUs (Intel Xeon)."]}}